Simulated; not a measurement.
{"material": "Ag(001) on NiSi₂(111) (fluorite structure)", "family": "metal films on silicides and a germanide", "design": {"metal": "Ag(001)", "substrate": "NiSi2(111)"}, "interface": "Ag(001) on NiSi₂(111) (fluorite structure)", "metal_structure": "fcc", "model": "A clean film on a clean face, at 0 K. It is strained to a common cell with at least six of its atoms to a layer, and never to a smaller one or a multiple of that, even where the two lattices match, so it usually meets the face at many different sites. The work of adhesion is the work to part them, or twice the metal's surface energy if that is less. The contact angle follows from it by the Young–Dupré equation.", "method": "r²SCAN+rVV10 with PAW at 450 eV, in the DFT code. The learned potential PET-MAD searched for the face's reconstruction and the film's placing, and DFT relaxed the lowest that it found, with the ceramic's lower half held and the film's outer layers rigid. There is no dipole correction. Each material's crystal and surface energy, and an insulator's band edges, were calculated once beforehand, and aren't among this design's timed runs.", "check_against_measurements": {"summary": "No measurement of wetting was found for these crystals, so the values are unchecked. On insulating oxides and halides, the same method's changes were 0.73 J/m² off, against 0.84 for predicting none.", "properties": {}}, "work_of_adhesion_J_per_m2": 2.01, "work_to_part_J_per_m2": 2.01, "work_to_part_before_sides_relax_J_per_m2": 2.14, "work_to_part_by_PET_MAD_J_per_m2": 1.67, "given_back_as_sides_relax_J_per_m2": {"film": 0.08, "ceramic": 0.04}, "contact_angle_degrees": 56, "metal_surface_energy_J_per_m2": 1.29, "ceramic_surface_energy_mean_of_both_faces_J_per_m2": 1.33, "first_layer_above_highest_ceramic_atom_angstrom": 1.98, "first_layer_to_nearest_ceramic_atom": {"Ag–Si": {"least_angstrom": 2.41, "mean_angstrom": 2.55, "film_atoms": 12, "film_atoms_near_the_least": 11, "near_means_within_angstrom": 0.35}, "Ag–Ni": {"least_angstrom": 2.73, "mean_angstrom": 3.14, "film_atoms": 12, "film_atoms_near_the_least": 5, "near_means_within_angstrom": 0.35}}, "in_the_top_angstrom_of_a_cell_of_the_bare_face": "1 Si and 1 Ni", "area_angstrom2": 100.1, "film_principal_strains": [0.0502, -0.0433], "angle_as_laid_between_film_shortest_in_plane_bond_and_face_shortest_repeat_degrees": 5.2, "k_mesh": [4, 2, 1], "crystals": ["NiSi₂ is indexed in Fm-3m, with a = 5.376 Å, as DFT relaxed it. It started from the Crystallography Open Database's entry 1537763, which PET-MAD relaxed first."], "structure_relaxed_by_PET_MAD": {"cell_angstrom": [[5.702, 3.292, 0.0], [-7.603, 13.169, 0.0], [0.0, 0.0, 26.897]], "elements": ["Si", "Si", "Si", "Si", "Si", "Si", "Si", "Si", "Ni", "Ni", "Ni", "Ni", "Ni", "Ni", "Ni", "Ni", "Si", "Si", "Si", "Si", "Si", "Si", "Si", "Si", "Si", "Si", "Si", "Si", "Si", "Si", "Si", "Si", "Ni", "Ni", "Ni", "Ni", "Ni", "Ni", "Ni", "Ni", "Si", "Si", "Si", "Si", "Si", "Si", "Si", "Si", "Si", "Si", "Si", "Si", "Si", "Si", "Si", "Si", "Ni", "Ni", "Ni", "Ni", "Ni", "Ni", "Ni", "Ni", "Si", "Si", "Si", "Si", "Si", "Si", "Si", "Si", "Ag", "Ag", "Ag", "Ag", "Ag", "Ag", "Ag", "Ag", "Ag", "Ag", "Ag", "Ag", "Ag", "Ag", "Ag", "Ag", "Ag", "Ag", "Ag", "Ag", "Ag", "Ag", "Ag", "Ag", "Ag", "Ag", "Ag", "Ag", "Ag", "Ag", "Ag", "Ag", "Ag", "Ag", "Ag", "Ag", "Ag", "Ag", "Ag", "Ag", "Ag", "Ag", "Ag", "Ag", "Ag", "Ag", "Ag", "Ag"], "positions_angstrom": [[-1.911, 12.066, 5.5], [-5.712, 12.066, 5.5], [-0.01, 8.774, 5.5], [-3.812, 8.774, 5.5], [1.891, 5.482, 5.5], [-1.911, 5.482, 5.5], [3.792, 2.19, 5.5], [-0.01, 2.19, 5.5], [-3.808, 10.971, 6.205], [-1.907, 14.263, 6.205], [-1.907, 7.679, 6.205], [-0.006, 10.971, 6.205], [-0.006, 4.387, 6.205], [1.894, 7.679, 6.205], [1.894, 1.094, 6.205], [3.795, 4.387, 6.205], [-0.006, 13.166, 6.907], [-3.808, 13.166, 6.907], [1.895, 9.874, 6.907], [-1.907, 9.874, 6.907], [3.796, 6.582, 6.907], [-0.006, 6.582, 6.907], [5.696, 3.289, 6.907], [1.895, 3.289, 6.907], [-3.804, 10.973, 8.491], [-1.903, 14.265, 8.491], [-1.903, 7.68, 8.491], [-0.002, 10.973, 8.491], [-0.002, 4.388, 8.491], [1.898, 7.68, 8.491], [-5.705, 14.265, 8.491], [3.799, 4.388, 8.491], [-5.702, 9.877, 9.264], [-3.802, 13.169, 9.264], [-3.802, 6.584, 9.264], [-1.901, 9.877, 9.264], [-1.901, 3.292, 9.264], [-0.0, 6.584, 9.264], [0.0, 0.0, 9.264], [1.901, 3.292, 9.264], [-1.899, 12.071, 10.003], [-5.698, 12.07, 10.004], [-0.01, 8.778, 10.017], [-3.808, 8.776, 10.023], [1.904, 5.49, 10.023], [-1.903, 5.492, 10.032], [-3.798, 15.358, 10.031], [0.007, 2.188, 10.033], [0.009, 13.162, 11.603], [-3.786, 13.17, 11.604], [1.884, 9.879, 11.622], [-1.934, 9.87, 11.612], [3.852, 6.589, 11.655], [0.014, 6.584, 11.638], [5.718, 3.286, 11.616], [1.933, 3.296, 11.639], [-1.903, 12.076, 12.279], [-5.693, 12.072, 12.277], [-0.033, 8.775, 12.298], [-3.828, 8.769, 12.333], [1.954, 5.51, 12.325], [-1.892, 5.508, 12.336], [3.82, 2.177, 12.341], [0.068, 2.162, 12.347], [-3.807, 10.993, 13.073], [-1.844, 14.269, 13.103], [-1.936, 7.709, 13.163], [-0.068, 10.957, 13.087], [0.047, 4.394, 13.06], [1.9, 7.736, 13.092], [1.972, 1.035, 13.198], [3.848, 4.359, 13.103], [0.283, 15.289, 14.966], [-1.423, 12.624, 14.998], [2.6, 13.68, 15.343], [-1.772, 17.246, 15.066], [2.236, 17.958, 15.04], [-2.269, 21.048, 15.435], [-4.108, 18.643, 15.294], [-0.037, 19.52, 15.119], [-4.484, 22.544, 15.037], [-6.319, 20.198, 15.349], [-6.491, 24.512, 15.193], [-2.546, 25.441, 14.996], [2.412, 15.798, 17.241], [0.615, 13.286, 17.285], [-1.052, 10.83, 17.258], [0.203, 17.379, 17.189], [-1.548, 14.941, 17.172], [-0.289, 21.492, 17.379], [-2.029, 19.004, 17.351], [-3.764, 16.546, 17.266], [-2.543, 23.177, 17.306], [-4.268, 20.682, 17.34], [-4.679, 24.825, 17.279], [-6.431, 22.386, 17.256], [0.429, 15.339, 19.359], [-1.313, 12.87, 19.359], [2.647, 13.693, 19.359], [-1.788, 16.985, 19.359], [2.172, 17.808, 19.359], [-2.263, 21.1, 19.359], [-4.006, 18.631, 19.359], [-0.046, 19.454, 19.359], [-4.481, 22.746, 19.359], [-6.223, 20.277, 19.359], [-6.698, 24.393, 19.359], [-2.739, 25.216, 19.359], [2.409, 15.75, 21.397], [0.667, 13.281, 21.397], [-1.075, 10.812, 21.397], [0.192, 17.397, 21.397], [-1.551, 14.927, 21.397], [-0.283, 21.512, 21.397], [-2.026, 19.043, 21.397], [-3.768, 16.574, 21.397], [-2.501, 23.158, 21.397], [-4.243, 20.689, 21.397], [-4.718, 24.804, 21.397], [-6.461, 22.335, 21.397]]}, "structure_relaxed_by_DFT": {"cell_angstrom": [[5.702, 3.292, 0.0], [-7.603, 13.169, 0.0], [0.0, 0.0, 26.897]], "elements": ["Si", "Si", "Si", "Si", "Si", "Si", "Si", "Si", "Ni", "Ni", "Ni", "Ni", "Ni", "Ni", "Ni", "Ni", "Si", "Si", "Si", "Si", "Si", "Si", "Si", "Si", "Si", "Si", "Si", "Si", "Si", "Si", "Si", "Si", "Ni", "Ni", "Ni", "Ni", "Ni", "Ni", "Ni", "Ni", "Si", "Si", "Si", "Si", "Si", "Si", "Si", "Si", "Si", "Si", "Si", "Si", "Si", "Si", "Si", "Si", "Ni", "Ni", "Ni", "Ni", "Ni", "Ni", "Ni", "Ni", "Si", "Si", "Si", "Si", "Si", "Si", "Si", "Si", "Ag", "Ag", "Ag", "Ag", "Ag", "Ag", "Ag", "Ag", "Ag", "Ag", "Ag", "Ag", "Ag", "Ag", "Ag", "Ag", "Ag", "Ag", "Ag", "Ag", "Ag", "Ag", "Ag", "Ag", "Ag", "Ag", "Ag", "Ag", "Ag", "Ag", "Ag", "Ag", "Ag", "Ag", "Ag", "Ag", "Ag", "Ag", "Ag", "Ag", "Ag", "Ag", "Ag", "Ag", "Ag", "Ag", "Ag", "Ag"], "positions_angstrom": [[-1.911, 12.066, 5.5], [-5.712, 12.066, 5.5], [-0.01, 8.774, 5.5], [-3.812, 8.774, 5.5], [1.891, 5.482, 5.5], [-1.911, 5.482, 5.5], [3.792, 2.19, 5.5], [-0.01, 2.19, 5.5], [-3.808, 10.971, 6.205], [-1.907, 14.263, 6.205], [-1.907, 7.679, 6.205], [-0.006, 10.971, 6.205], [-0.006, 4.387, 6.205], [1.894, 7.679, 6.205], [1.894, 1.094, 6.205], [3.795, 4.387, 6.205], [-0.006, 13.166, 6.907], [-3.808, 13.166, 6.907], [1.895, 9.874, 6.907], [-1.907, 9.874, 6.907], [3.796, 6.582, 6.907], [-0.006, 6.582, 6.907], [5.696, 3.289, 6.907], [1.895, 3.289, 6.907], [-3.804, 10.973, 8.491], [-1.903, 14.265, 8.491], [-1.903, 7.68, 8.491], [-0.002, 10.973, 8.491], [-0.002, 4.388, 8.491], [1.898, 7.68, 8.491], [-5.705, 14.265, 8.491], [3.799, 4.388, 8.491], [-5.702, 9.877, 9.264], [-3.802, 13.169, 9.264], [-3.802, 6.584, 9.264], [-1.901, 9.877, 9.264], [-1.901, 3.292, 9.264], [0.0, 6.584, 9.264], [0.0, 0.0, 9.264], [1.901, 3.292, 9.264], [-1.902, 12.075, 10.033], [-5.699, 12.074, 10.034], [-0.009, 8.778, 10.045], [-3.81, 8.778, 10.047], [1.905, 5.491, 10.045], [-1.901, 5.494, 10.051], [-3.798, 15.355, 10.058], [0.007, 2.186, 10.056], [-0.001, 13.167, 11.607], [-3.795, 13.168, 11.606], [1.878, 9.88, 11.621], [-1.929, 9.872, 11.618], [3.836, 6.585, 11.647], [0.005, 6.59, 11.635], [5.71, 3.277, 11.617], [1.925, 3.28, 11.643], [-1.904, 12.077, 12.296], [-5.698, 12.076, 12.289], [-0.028, 8.778, 12.316], [-3.827, 8.77, 12.33], [1.933, 5.5, 12.311], [-1.9, 5.51, 12.32], [3.817, 2.168, 12.342], [0.041, 2.16, 12.338], [-3.823, 10.991, 13.061], [-1.857, 14.268, 13.118], [-1.939, 7.701, 13.133], [-0.066, 10.958, 13.092], [0.03, 4.387, 13.049], [1.914, 7.721, 13.074], [1.946, 1.057, 13.201], [3.826, 4.353, 13.097], [0.327, 15.328, 14.996], [-1.41, 12.669, 15.051], [2.601, 13.676, 15.326], [-1.794, 17.182, 15.095], [2.194, 17.914, 15.058], [-2.255, 21.079, 15.418], [-4.09, 18.636, 15.295], [-0.054, 19.482, 15.203], [-4.47, 22.599, 15.062], [-6.274, 20.232, 15.346], [-6.552, 24.485, 15.239], [-2.597, 25.376, 15.042], [2.397, 15.8, 17.201], [0.603, 13.293, 17.236], [-1.059, 10.829, 17.232], [0.194, 17.379, 17.164], [-1.557, 14.939, 17.129], [-0.286, 21.492, 17.336], [-2.033, 19.013, 17.307], [-3.756, 16.554, 17.232], [-2.53, 23.193, 17.254], [-4.26, 20.69, 17.295], [-4.673, 24.827, 17.24], [-6.429, 22.39, 17.226], [0.429, 15.346, 19.279], [-1.314, 12.877, 19.279], [2.646, 13.7, 19.279], [-1.789, 16.992, 19.279], [2.171, 17.815, 19.279], [-2.264, 21.107, 19.279], [-4.006, 18.638, 19.279], [-0.046, 19.461, 19.279], [-4.482, 22.753, 19.279], [-6.224, 20.284, 19.279], [-6.699, 24.399, 19.279], [-2.739, 25.222, 19.279], [2.409, 15.757, 21.316], [0.666, 13.288, 21.316], [-1.076, 10.819, 21.316], [0.191, 17.403, 21.316], [-1.551, 14.934, 21.316], [-0.284, 21.519, 21.316], [-2.026, 19.05, 21.316], [-3.769, 16.58, 21.316], [-2.502, 23.165, 21.316], [-4.244, 20.696, 21.316], [-4.719, 24.811, 21.316], [-6.462, 22.342, 21.316]]}, "run_times": ["search of a film's placings with PET-MAD (120 atoms): 69 s on 16 vCPUs (AMD EPYC).", "r²SCAN+rVV10 relaxation of a slab, 5 runs (48 to 120 atoms): 98 to 299 s each on 16 vCPUs (AMD EPYC, Intel Xeon)."]}